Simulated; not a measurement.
{"formula": "Ag2HfF6", "space_group": "P4_2/mnm", "property": "effective masses", "method": {"name": "r²SCAN without spin–orbit coupling or phonons, as the bare bands' conductivity masses, averaged over each edge's carriers at 300 K", "program": "The DFT code and BoltzTraP2 26.3.1", "known_error": "We have no test on bands as narrow as its holes', whose masses depend strongly on the functional, and whose real carriers often hop as small polarons, while in our tests the electrons' masses of 12 semiconductors were 8% off HSE06's."}, "notes": ["A carrier's mass is the harmonic mean over directions.", "The distance to the next band is the least at one k-point, among the states within 0.1 eV of the edge.", "A density-of-states mass gives the effective density of states at 300 K, and can lie under the conductivity mass where a band isn't parabolic.", "The remaining notes are on the crystal's structure and ground state.", "r²SCAN puts Cu's and Ag's filled d levels too high, so such a compound's gap is typically 1 to 2 eV too narrow, and can close."], "caution": "The crystal's structure or ground state is in some doubt; see the notes after the results.", "values": {"electron_mass_mₑ": 0.6, "electron_masses_by_direction_mₑ": {"in the ab plane": 0.61, "along c": 0.59}, "electron_density_of_states_mass_mₑ": 0.59, "effective_density_of_conduction_states_at_300_K_per_cm3": 1.1e+19, "conduction_bottom_at": "Γ", "distance_to_the_next_conduction_band_eV": 1.12, "hole_mass_mₑ": 12, "hole_masses_by_direction_mₑ": {"in the ab plane": 18, "along c": 6.9}, "hole_density_of_states_mass_mₑ": 10, "effective_density_of_valence_states_at_300_K_per_cm3": 8.4e+20, "valence_top_at": "Γ", "distance_to_the_next_valence_band_eV": 0.0}, "structure": {"cell": {"a": 5.301, "c": 10.68}, "sites": [["Ag", "4e", 0, 0, 0.3373], ["Hf", "2a", 0, 0, 0], ["F", "4f", 0.267, 0.267, 0], ["F", "8j", 0.3164, 0.3164, 0.3631]], "relaxed_in": "r²SCAN", "starting_structure": "a calculated one from the Alexandria database"}, "ground_state": {"method": "r²SCAN", "program": "dft", "energy_above_hull_meV_per_atom": 49, "magnetic_order": "none"}, "notes_on_the_results": {"notes": ["The remaining notes are on the crystal's structure and ground state.", "The crystal lies 49 meV per atom above another structure of this formula, one built by analogy with a form of K₂HfF₆, in space group C2/c."]}, "run_times": {"this_property": ["r²SCAN single point with band energies (18 atoms, 36 k-points, bands at 30 k-points): 14 s on 4 vCPUs (AMD EPYC).", "r²SCAN single point with band energies, 4 runs (18 atoms, 36 k-points): from 12 s (bands at 89 k-points) to 33 s (bands at 320 k-points) on 16 vCPUs (AMD EPYC), summing to 90 s.", "BoltzTraP2, band interpolation and Boltzmann transport (18 atoms, 9 bands, 235 irreducible k-points): 5 s on 4 vCPUs (Intel Xeon).", "Together these used 25 vCPU-minutes."]}}